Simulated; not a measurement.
{"formula": "BaSrHfO4", "space_group": "I4mm", "property": "band gap", "method": {"name": "HSE06, without phonons or spin–orbit coupling, but for the values that name the coupling", "program": "dft"}, "notes": ["The change that spin–orbit coupling makes to the gap is from HSE06 made self-consistent with it.", "Coordinates of k are in the reciprocal axes of the conventional cell."], "structure": {"cell": {"a": 4.129, "c": 13.122}, "sites": [["Ba", "2a", 0, 0, 0], ["Sr", "2a", 0, 0, 0.2946], ["Hf", "2a", 0, 0, 0.6508], ["O", "2a", 0, 0, 0.4883], ["O", "2a", 0, 0, 0.8088], ["O", "4b", 0, 0.5, 0.1545]], "relaxed_in": "r²SCAN", "starting_structure": "a calculated one from the Alexandria database"}, "values": {"band_gap_eV": 5.22, "gap_type": "indirect", "valence_top_at": "zone-boundary point k = (0.5, 0.5, 0)", "conduction_bottom_at": "Γ", "least_direct_gap_eV": 5.33, "least_direct_gap_at": "Γ", "band_gap_with_spin_orbit_eV": 5.2, "least_direct_gap_with_spin_orbit_eV": 5.27}, "ground_state": {"method": "r²SCAN", "program": "dft", "energy_above_hull_meV_per_atom": 43, "band_gap_eV": 4.22, "band_gap_with_spin_orbit_eV": 4.17, "magnetic_order": "none"}, "notes_on_the_results": {"on_the_method": {"known_error": "In our tests on crystals other than halides to which it gave 4 to 6 eV, HSE06 missed 14 measured band gaps by 0.4 eV on average, nearly always too narrow, and 28 edges of absorption by as much, either way."}}, "run_times": {"this_property": ["HSE06 single point with band energies, 2 runs (7 atoms): 14 s (75 k-points, bands at 6 k-points) and 14 s (32 k-points, bands at 1 k-point) on 16 vCPUs (AMD EPYC).", "HSE06+SOC single point with band energies (7 atoms, 32 k-points, bands at 1 k-point): 44 s on 16 vCPUs (AMD EPYC).", "Together these used 19 vCPU-minutes."]}}